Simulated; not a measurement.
{"formula": "CeAc2CuS5", "space_group": "Cmc2_1", "property": "relaxed structure and formation energy", "method": {"name": "r²SCAN", "program": "dft", "known_error": "On compounds other than oxides and halides in our tests, it missed measured formation enthalpies by 0.06 eV per atom and volumes by 1.6% on average."}, "notes": ["A learned potential took the relaxation's first steps, and DFT finished it. No distortion of lower symmetry was looked for, except any that an order of spins or orbitals brings, so the crystal may be unstable against one.", "The values with spin–orbit coupling rest on a further run, with no atom moved and the spins started along c. All the others leave it out.", "The hull is built from a list of measured and predicted phases of these elements, in the same method. Most of those were relaxed by a learned potential and then loosely by DFT, which in a few left the potential's cell as it was.", "In our tests the cohesive energies of 22 transition metals missed by 0.4 eV per atom on average, and a compound carries its elements' errors in proportion.", "A label such as Ac1 counts that element's sites, in the structure's order.", "The formation energy is relative to fcc Ce, fcc Cu, fcc Ac and orthorhombic S₈.", "Our list of phases has no other structure of this formula, so none was compared.", "r²SCAN leaves the 4f electron of trivalent Ce at the Fermi level, which can make an insulator a metal. A partly filled 4f shell has several states in r²SCAN, and a calculation can end in one that is up to 0.1 eV per atom above the lowest.", "Actinium has no stable isotope, so this crystal is radioactive.", "r²SCAN can give a metal moments that are too large, or that the real one lacks, and can choose the wrong order.", "The moment on Ce is the spin alone, without the orbital moment, which opposes the spin and is usually larger."], "caution": "Some of these results are doubtful; see the notes after them.", "values": {"formation_energy_eV_per_atom": -2.135, "energy_above_hull_meV_per_atom": 10, "cohesive_energy_eV_per_atom": 5.43, "band_gap_eV": 0.0, "states_at_fermi_level_per_eV_per_atom": 0.19, "unenhanced_sommerfeld_coefficient_mJ_per_K2_per_mol_of_atoms": 0.45, "density_g_per_cm3": 6.19, "volume_Å3_per_atom": 24.37, "magnetic_order": "ferromagnetic", "kind_of_order_is_decided_in_this_method": false, "net_moment_μB_per_formula_unit": 0.97, "formation_energy_with_spin_orbit_eV_per_atom": -2.13, "band_gap_with_spin_orbit_eV": 0.0, "states_at_fermi_level_with_spin_orbit_per_eV_per_atom": 0.19, "dimensions_of_bonding": 3, "is_polar": true, "nearest_neighbours_Å": {"Cu–S": 2.3, "Ce–S": 2.77, "Ac–S": 3.02}, "neighbours": {"Ce": "6 S at 2.77 to 2.89 Å and 2 Cu at 3.29 Å [CeS₆ octahedron, angles 83 to 103°]", "Cu": "4 S (1 at 2.30, 2 at 2.37 and 1 at 2.39 Å) and 2 Ce at 3.29 Å [CuS₄ tetrahedron, angles 98 to 121°]", "Ac1 and Ac2": "8 S at 3.02 to 3.33 Å", "S1": "2 Cu at 2.37 Å (121° apart), 1 Ce at 2.77 Å and 2 Ac at 3.07 and 3.23 Å", "S2": "2 Ce at 2.89 Å and 3 Ac (1 at 3.15 and 2 at 3.17 Å)", "S3": "1 Cu at 2.39 Å, 2 Ce at 2.87 Å and 3 Ac (2 at 3.22 and 1 at 3.33 Å)", "S4": "1 Ce at 2.84 Å and 4 Ac (2 at 3.06 and 2 at 3.08 Å)", "S5": "1 Cu at 2.30 Å and 4 Ac (2 at 3.02 and 2 at 3.05 Å)"}, "shortest_distances_of_other_pairs_Å": {"Cu–Ac": 3.68}, "lowest_mixture_of_other_formulas": [{"formula": "CeAc2S5", "space_group": "Pnma", "share_of_atoms": 0.889, "formation_energy_eV_per_atom": -2.413, "structure_is_from": "Alexandria"}, {"formula": "Cu", "share_of_atoms": 0.111}], "energy_above_that_mixture_meV_per_atom": 10}, "structure": {"cell": {"a": 4.117, "b": 17.024, "c": 12.516}, "sites": [["Ce", "4a", 0, 0.1769, 0], ["Cu", "4a", 0, 0.452, 0.394], ["Ac", "4a", 0, 0.1131, 0.6664], ["Ac", "4a", 0, 0.1225, 0.3184], ["S", "4a", 0, 0.0153, 0.9764], ["S", "4a", 0, 0.2981, 0.6585], ["S", "4a", 0, 0.3174, 0.3398], ["S", "4a", 0, 0.3434, 0.9929], ["S", "4a", 0, 0.4914, 0.7269]], "relaxed_in": "r²SCAN", "before_relaxation": {"source": "a calculated one from the Alexandria database", "space_group": "Cmc2_1", "cell": {"a": 4.089, "b": 16.953, "c": 12.509}, "sites": [["Ce", "4a", 0, 0.1787, 0], ["Cu", "4a", 0, 0.4502, 0.3951], ["Ac", "4a", 0, 0.1152, 0.6678], ["Ac", "4a", 0, 0.1216, 0.3188], ["S", "4a", 0, 0.0179, 0.9799], ["S", "4a", 0, 0.2999, 0.657], ["S", "4a", 0, 0.3151, 0.3411], ["S", "4a", 0, 0.3439, 0.9938], ["S", "4a", 0, 0.4924, 0.7278]]}}, "notes_on_the_results": {"notes": ["The states at the Fermi level are averaged over about 0.1 eV. Its bands overlap so little that this average may be what gives it most of them, so they and the Sommerfeld coefficient are only rough.", "Another state ties with parallel spins, which are shown by convention.", "Through its 6 S, Ce shares edges with 2 Ce, 2 Cu and 6 Ac, and corners with 6 Ac. Through its 4 S, Cu shares edges with 2 Ce and 4 Ac, and corners with 2 Cu (Cu–S–Cu 121°) and 3 Ac. Through its 8 S, Ac1 shares faces with 3 Ac, edges with 3 Ce, 2 Cu and 3 Ac, and corners with 3 Ce, 2 Cu and 4 Ac. Through its 8 S, Ac2 shares faces with 3 Ac, edges with 3 Ce, 2 Cu and 3 Ac, and corners with 3 Ce, 1 Cu and 4 Ac.", "The magnetic order is undecided, since the lowest states are too close to rank with confidence.", "The magnetic order is in doubt, since the runs that ranked the orders may have filled the orbitals differently.", "It has no gap, as the valence and conduction bands overlap, by at least 0.13 eV.", "With spin–orbit coupling it has no gap, as the valence and conduction bands, of both spins together, overlap by at least 0.07 eV. Without it there is none, as they overlap by at least 0.07 eV. The two overlaps come from different k-points, so a change in them needn't all be the coupling's.", "Its bands, in r²SCAN, touch or overlap only slightly, and that functional can close a real gap."]}, "run_times": {"relaxation_and_ground_state": ["The learned potential PET-MAD, first guess at the structure, which DFT may not use (18 atoms): 13 s on 4 vCPUs (AMD EPYC).", "r²SCAN single point, 2 runs (18 atoms): 3.2 min (80 k-points, light settings) and 5.0 min (24 k-points, spin-polarised) on 4 vCPUs (Intel Xeon).", "r²SCAN single point, 12 runs (spin-polarised): from 83 s (18 atoms, 80 k-points, light settings) to 46 min (72 atoms, 36 k-points, light settings) on 16 vCPUs, summing to 2.1 h.", "r²SCAN single point, 2 runs (72 atoms, 48 k-points, spin-polarised): 65 to 94 min each on 32 vCPUs (Intel Xeon).", "r²SCAN relaxation, with its SCF unconverged, 2 runs (18 atoms, spin-polarised): 7.9 min (120 k-points) and 14 min (192 k-points) on 16 vCPUs (Intel Xeon).", "r²SCAN relaxation, 2 runs (spin-polarised): 25 min (18 atoms, 120 k-points, 7 steps) and 87 min (72 atoms, 24 k-points, 2 steps) on 16 vCPUs (Intel Xeon).", "r²SCAN relaxation, 2 runs (spin-polarised, 2 steps): 9.5 min (18 atoms, 192 k-points) and 78 min (72 atoms, 24 k-points) on 32 vCPUs (Intel Xeon).", "r²SCAN single point, with its SCF unconverged (72 atoms, 48 k-points, spin-polarised): 82 min on 32 vCPUs (Intel Xeon).", "r²SCAN single point, out of memory (72 atoms, 48 k-points, spin-polarised): 2 s on 32 vCPUs (Intel Xeon).", "r²SCAN single point with band energies, 4 runs (18 atoms, 192 k-points, spin-polarised): from 3.0 min (bands at 122 k-points) to 23 min (bands at 12 k-points) on 16 vCPUs, summing to 68 min.", "r²SCAN single point with density of states (18 atoms, 81 k-points, 648-point k-mesh for the density of states, spin-polarised): 4.8 min on 16 vCPUs (Intel Xeon).", "r²SCAN+SOC single point with density of states (18 atoms, 81 k-points, 648-point k-mesh for the density of states): 1.8 h on 16 vCPUs (Intel Xeon).", "r²SCAN+SOC single point with band energies (18 atoms, 81 k-points, bands at 15 k-points): 15 min on 16 vCPUs (Intel Xeon).", "Together these used 296 vCPU-hours."]}}